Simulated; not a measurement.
{"formula": "Sr2Cu2ThSe5", "space_group": "C2/m", "property": "spin–orbit splittings at the band edges", "method": {"name": "r²SCAN with spin–orbit coupling", "program": "dft", "known_error": "In our tests on 11 semiconductors with no atom heavier than tellurium, r²SCAN's split-off energies were typically 5% under the measured ones (in Carrier and Wei, arXiv:cond-mat/0403409), while its gaps are usually too narrow, and its spin splittings have had only one test against measurement (Sakano et al., arXiv:1205.3005)."}, "notes": ["The bands, and so the gap, were made self-consistent with spin–orbit coupling, with no atom moved.", "The crystal has an inversion, which with time reversal keeps every level twofold, so no band's spins are split.", "Coordinates of k are in the reciprocal axes of the conventional cell.", "The remaining notes are on the crystal's structure and ground state.", "r²SCAN+rVV10 puts Cu's and Ag's filled d levels too high, so such a compound's gap is typically 0.6 to 1.1 eV too narrow, and can close."], "structure": {"cell": {"a": 13.58, "b": 4.166, "c": 9.641, "beta": 115.27}, "sites": [["Sr", "4i", 0.1703, 0, 0.687], ["Cu", "4i", 0.444, 0, 0.7086], ["Th", "2a", 0, 0, 0], ["Se", "2d", 0, 0.5, 0.5], ["Se", "4i", 0.159, 0, 0.3173], ["Se", "4i", 0.3769, 0, 0.0724]], "relaxed_in": "r²SCAN+rVV10", "starting_structure": "a calculated one, made by putting other elements into a structure from the Materials Project or the Crystallography Open Database and relaxing it with the learned potential PET-OMat"}, "values": {"r²SCAN_gap_without_the_coupling_eV": 0.92, "r²SCAN_gap_with_the_coupling_eV": 0.88, "valence_top_at": "Γ", "conduction_bottom_at": "zone-boundary point k = (1, 0, 0)", "valence_spin_splitting_meV": 0, "valence_spin_splitting_coefficient_α_eV_Å": 0, "conduction_spin_splitting_meV": 0, "conduction_spin_splitting_coefficient_α_eV_Å": 0}, "ground_state": {"method": "r²SCAN+rVV10", "program": "dft", "energy_above_hull_meV_per_atom": 7, "magnetic_order": "none"}, "notes_on_the_results": {"notes": ["Without the coupling, the valence edge at Γ has three levels within 264 meV. With it, the second pair of levels there lies 66 meV lower than the first, and the third 313 meV lower. The closest fit to one threefold level has a split-off energy of 122 meV. That doesn't count as a value, since unrelated levels can fit an energy so far under their spread by chance.", "Without the coupling, the conduction edge isn't a threefold level that lies clear of the other bands, so it gets no split-off energy."]}, "run_times": {"this_property": ["r²SCAN single point, 2 runs (10 atoms): 16 s (144 k-points) and 21 s (36 k-points) on 4 vCPUs.", "r²SCAN single point with band energies (10 atoms, 108 k-points, bands at 157 k-points): 3 s on one H100 GPU.", "r²SCAN single point with band energies (10 atoms, 108 k-points, bands at 10 k-points): 10 s on 4 vCPUs (Intel Xeon 6975P-C).", "r²SCAN+SOC single point with band energies (10 atoms, 81 k-points, with a search for the band edges over many further k-points): 18 s on 16 vCPUs (AMD EPYC).", "Together these used 7.9 vCPU-minutes and 3 s of an H100."]}}